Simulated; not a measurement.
{"formula": "EuGa", "space_group": "C2/m", "property": "orbital make-up of the electronic states", "method": {"name": "r²SCAN, with Löwdin's projections of the states", "program": "our DFT code", "known_error": "In our tests on 61 crystals, our DFT code and VASP agreed within 0.05 eV on a centre and 1 point on a share nine times in ten, but another choice of orbitals often changes a share by 10 to 60% of itself, and typically moves a centre by 0.1 eV, or by 0.3 for an early metal's d and 0.7 for a metal's p."}, "notes": ["Our DFT code projects the states on free atoms' orbitals, made orthogonal by Löwdin's method, and our own script averages over energy, so counts and shares are approximate.", "A shell's centre is the mean energy of the middle 80% of its filled states, over all its element's atoms, and its marks are the means around their 10% and 90% points. Its count includes its share of the bonds, so a formally empty shell has one too.", "Energies are from the Fermi level, and states are counted down to −12 eV, or −17 for Eu 5d, Ga 4s and Ga 4p. A shell may have gaps between its marks, so its centre is a mean and needn't be a level. Weight in a distant band can pull a mark far out, and the centre too.", "Densities of states are of both spins, and are converged to about 5%, except beside narrow peaks and in dips. Those at the Fermi level are averaged over about 0.1 eV, so beside a steep edge they take in its tail.", "The rest of the states lies in shells that aren't named, such as most elements' outer s, or in no orbital, as between the atoms. Most metals' empty p shells aren't projected on, so their neighbours' counts and shares take in part of that weight.", "The d shell of Eu is wide enough to take in part of the neighbours' states, so its weight in the filled states and at the Fermi level can be too high.", "These states are calculated without spin–orbit coupling, which would split Eu 4f.", "The remaining notes are on the crystal's structure and ground state.", "r²SCAN puts Eu's filled 4f levels too high, which narrows the gap of a compound of divalent Eu or closes it, and its volume can be 5% too small.", "r²SCAN can choose the wrong magnetic order in a metal."], "caution": "The crystal's structure or ground state is in some doubt; see the notes after the results.", "values": {"filled_shells": {"Eu 5d": {"electrons_per_atom": 1.6, "centre_eV": -2.12, "lower_mark_eV": -6.3, "upper_mark_eV": -0.3}, "Eu 4f": {"electrons_per_atom": 6.8, "centre_eV": -0.45, "lower_mark_eV": -0.6, "upper_mark_eV": -0.3}, "Ga 4s": {"electrons_per_atom": 1.1, "centre_eV": -5.99, "lower_mark_eV": -8.1, "upper_mark_eV": -3.3}, "Ga 4p": {"electrons_per_atom": 2.1, "centre_eV": -1.77, "lower_mark_eV": -5.4, "upper_mark_eV": -0.4}}, "states_at_the_fermi_level_per_eV_per_atom": 0.75, "mean_states_per_eV_per_atom_in_ranges_from_the_fermi_level": {"−1.5 to 0 eV": 2.95, "−0.3 to 0 eV": 1.44, "0 to 0.3 eV": 0.62, "0 to 1.5 eV": 0.59}, "shares_at_the_fermi_level_percent": {"Eu 4f": 38, "Ga 4p": 32, "Eu 5d": 25, "Ga 4s": 1, "the rest": 3}, "states_at_the_fermi_level_per_eV_per_atom_of_its_element": {"Eu 5d": 0.38, "Eu 4f": 0.58, "Ga 4s": 0.021, "Ga 4p": 0.48}}, "structure": {"cell": {"a": 10.698, "b": 6.975, "c": 5.624, "beta": 100.01}, "sites": [["Eu", "4i", 0.1192, 0, 0.2505], ["Eu", "4i", 0.3303, 0, 0.8107], ["Ga", "8j", 0.0946, 0.3078, 0.6818]], "relaxed_in": "r²SCAN", "starting_structure": "a measured one from the Crystallography Open Database"}, "ground_state": {"method": "r²SCAN", "program": "our DFT code", "energy_above_hull_meV_per_atom": 0, "magnetic_order": "antiferromagnetic"}, "notes_on_the_results": {"notes": ["Within 1.5 eV of the Fermi level the density of states, per eV and atom and averaged over about 0.1 eV, is highest (11.76) at −0.45 eV. It stays above half of that from −0.58 to −0.33 eV. Within 1.5 eV of the Fermi level it is lowest (0.47) at +1.15 eV.", "The remaining notes are on the crystal's structure and ground state.", "Its volume ends 6% smaller than in the measured structure from which it began, which is beyond the usual error.", "The crystal's relaxation began in space group P-1 with 8 atoms in the primitive cell, and ended within 0.03 Å of the higher symmetry of space group C2/m."]}, "run_times": {"this_property": ["Our DFT code, r²SCAN single point with density of states (16 atoms, 140 k-points, 840-point k-mesh for the density of states, spin-polarised): 3.4 min on 16 vCPUs (AMD EPYC)."]}}